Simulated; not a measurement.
{"material": "amorphous La₁O₀.₉₁N₀.₃₉ on GaSb", "family": "amorphous insulators on silicon, germanium and other cubic channels", "design": {"channel": "GaSb", "host": "La", "guest": null, "share": 0.5, "nitrogen": 0.3}, "what": "band alignment of amorphous La₁O₀.₉₁N₀.₃₉ and GaSb(001), as the mean of 10 stacks", "method": "A stack is periodic, with two abrupt interfaces on GaSb(001), and has no native oxide, interlayer, hydrogen or fixed charge. Both of the channel's faces end in Ga. The insulator has just enough extra anions to take the electrons of the faces' cut bonds. The insulator was melted and quenched between the faces by the learned potential PET-MAD, with every mass set to 25 u, under restraints that keep the channel whole, its back bonds free of anions, the anions apart and the film unpolarised. Then r²SCAN relaxed it for up to about eight steps at one k-point, with the channel's inner planes held, and lined up the two sides by the potentials at their atoms. The insulator's edges are medians over 6 cells of the glass alone, which PET-MAD quenched and r²SCAN relaxed. They are from PBE0 with 1/ε∞ of exact exchange, in one snapshot of PET-MAD's zero-point and 300 K vibrations. The channel's edges are HSE06's at r²SCAN's lattice, with the valence edge raised as spin–orbit coupling raises r²SCAN's. The code is our DFT code, but for the channel's lattice and spin–orbit shift and the glass's ε∞, which are VASP's. The optical permittivity is from r²SCAN in VASP.", "check_against_measurements": {"summary": "This method failed its check, against internal photoemission from one group on 12 channels and photoemission from seven groups on silicon. Between channels, a change in the insulator's conduction edge over the channel's valence edge was 0.68 eV off (root mean square), where 0.5 was allowed and predicting no change gives 0.70. A change of insulator was 0.69 eV off for electrons, against 0.64, and 0.87 for holes, against 0.92. Without silica, both were about twice as far off as predicting no change. Against internal photoemission, the conduction edges of insulators other than silica lay 0.5 eV too low on silicon, on average, and 0.5 eV too high on germanium. Barriers for holes were 0.7 eV too high on average, and Al₂O₃'s and HfO₂'s on silicon 0.9 to 2.3 eV too high. Nine of the alloy channels weren't compared, SiGe among them. The channel's gap, which the barrier for electrons subtracts, is unchecked, as are the density, the permittivity and the bonds.", "properties": {}}, "caveats": ["The potential feels no long-range field, and it sets where the ions near the interface end up, and so the interface's dipole. Melting eight pairs again in r²SCAN moved their mean barriers by up to 0.7 eV, and the standard errors leave that out.", "A stack has a gap if r²SCAN gives it over 0.3 eV at its one k-point. The others are averaged in, and the mean is unsound if they are the majority.", "By our own rule, a cell is partly crystallised if its cations' strongest Bragg peak is over half a perfect crystal's. Glassy ones have 0.15 to 0.4 of it, and some lie between.", "The hybrid's gaps of these glasses can miss those of real films by about 2 eV either way. Silica's is 9.9 eV against a measured 8.9 (Afanas'ev and Stesmans, 2000)."], "percent_of_stacks_with_a_gap": 80.0, "channel_gap_ev": 0.516, "values": {"electron_barrier_ev": 1.049, "hole_barrier_ev": 1.235, "insulator_gap_ev": 2.8, "density_g_cm3": 5.761, "optical_permittivity": 4.998}, "standard_errors_of_sampling": {"electron_barrier_ev": 0.124, "hole_barrier_ev": 0.077, "insulator_gap_ev": 0.118, "density_g_cm3": 0.041, "optical_permittivity": 0.052}, "standard_deviation_between_stacks_ev": 0.223, "with_the_glass_edges_from": {"r2scan": {"electron_barrier_ev": 0.665, "hole_barrier_ev": 0.74}, "hse06": {"electron_barrier_ev": 0.891, "hole_barrier_ev": 1.193}, "dielectric_dependent_pbe0_at_rest": {"electron_barrier_ev": 1.098, "hole_barrier_ev": 1.364}}, "partly_crystallised_but_counted_with_the_rest": {"stacks": "0 of 10", "cells_of_the_glass": "2 of 6"}, "definitions": "The barrier for holes is the channel's valence edge less the insulator's, and that for electrons is the insulator's conduction edge less the channel's. By our own rule, the glass's valence edge passes over one filled level for every 20 anions, which in oxides usually puts it 0.2 to 0.7 eV under the highest, and with nitrogen can put it further. Its conduction edge passes over up to as many empty levels that are spread over fewer than ten atoms.", "run_times": ["r²SCAN and HSE06 on the channel's crystal in our DFT code (8 atoms): 64 s on 16 vCPUs (AMD EPYC).", "melt, quench and vibrations of the glass with PET-MAD, 6 runs (92 atoms): 809 to 1,671 s each on 4 vCPUs (AMD EPYC, Intel Xeon).", "r²SCAN relaxation of the glass in our DFT code, 6 runs (92 atoms): 412 to 1,314 s each on 16 vCPUs (AMD EPYC).", "levels of the glass in our DFT code, once with HSE06 and twice with dielectric-dependent PBE0, 6 runs (92 atoms): 327 to 481 s each on 16 vCPUs (AMD EPYC).", "melt and quench of the insulator on the channel with PET-MAD, 10 runs (239 atoms): 1,060 to 2,718 s each on 16 vCPUs (AMD EPYC).", "r²SCAN relaxation of the stack in our DFT code, 10 runs (239 atoms): 495 to 1,188 s each on 16 vCPUs (AMD EPYC, Intel Xeon)."]}